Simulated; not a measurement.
{"formula": "Ba2Pd4ZnSn3", "space_group": "P-4m2", "property": "optical response and colour of a metal", "method": {"name": "r²SCAN", "program": "dft", "known_error": "In our tests on 21 metals, its reflectance near 633 nm missed the measured one by 4 percentage points in the median, but by 19 to 28 in copper, TiN and AuAl₂, and in an earlier test by 38 in VN."}, "notes": ["The spectrum is that of independent particles, without local fields or spin–orbit coupling. The free electrons' damping isn't calculated, but taken as 0.1 eV. The transitions between bands are smeared by 0.1 eV, and their lifetimes, which would smooth peaks and dips, are left out.", "A reflectance is a flat surface's at normal incidence, and the colour is that of its mirror reflection in daylight. They and ε are means over polarisations. The film is free-standing and has that mean ε, and the sunlight is AM1.5G. The sphere is far smaller than the wavelength, and a value for a range is a mean over photon energy.", "The lowest plasmon is taken as the first energy at which ε₁ rises through zero with an ε₂ under 2, or under 5 if that zero is sharp. The strongest peak of energy loss can lie far higher. Over 8 eV ε₁ often grazes zero, so the plasmon can be many eV wide, and another zero could have counted. Its energy hasn't been tested against measurement."], "structure": {"cell": {"a": 4.729, "c": 10.634}, "sites": [["Ba", "2g", 0, 0.5, 0.2516], ["Pd", "1a", 0, 0, 0], ["Pd", "1b", 0.5, 0.5, 0], ["Pd", "2g", 0, 0.5, 0.6203], ["Zn", "1c", 0.5, 0.5, 0.5], ["Sn", "1d", 0, 0, 0.5], ["Sn", "2g", 0, 0.5, 0.879]], "relaxed_in": "r²SCAN", "starting_structure": "a calculated one from the Alexandria database"}, "values": {"unscreened_plasma_energy_of_free_electrons_eV": 4.11, "least_unscreened_plasma_energy_over_polarisations_eV": 3.16, "polarisation_of_plasmon_and_onset": "across c", "lowest_plasmon_eV": 11.16, "interband_onset_eV": null, "reflectance_percent": {"450 nm": 38, "550 nm": 62, "633 nm": 63, "650 nm": 63}, "permittivity_at_633_nm": {"ε1": -7.7, "ε2": 13}, "interband_ε2": {"0.5 eV": 73, "0.75 eV": 48, "1 eV": 31, "1.25 eV": 21, "1.5 eV": 17, "2 eV": 12, "3 eV": 6.3, "5 eV": 5.4}, "plasmonic_quality_−ε1/ε2_at_633_nm": 0.61, "colour_CIELAB": {"L*": 82, "a*": -2, "b*": 20, "C*": 20}, "sunlight_absorbed_by_an_opaque_piece_percent": 37, "daylight_through_a_10_nm_film_percent": 43, "width_of_hyperbolic_range_eV": 0.0, "absorption_of_a_small_sphere_in_water_um2_per_um3": {"400 to 700 nm": 33, "700 to 1350 nm": 6.0}, "mean_interband_ε2_from_800_to_2500_nm": 35}, "ground_state": {"method": "r²SCAN", "program": "dft", "energy_above_hull_meV_per_atom": 46, "magnetic_order": "none"}, "notes_on_the_results": {"notes": ["The free electrons' plasma energy is 4.11 eV (4.5 across c and 3.2 along c). The plasmon is given for light polarised across c, where the crystal conducts best. That polarisation's ε₁ first rises through zero at 3.93 eV, but with an ε₂ of 5.6 that is too damped to count as a plasmon. The lowest zero that is sharp, or has little loss, is the plasmon at 11.16 eV.", "For light polarised across c, the ε₂ of the transitions between bands is already over 1 at 0.3 eV, the lowest energy that is looked at, so no onset is given. A clear window, in which it stays under 1 just above the plasmon, is looked for only where the plasmon lies under 5 eV.", "At 633 nm, by axis, ε is −6.8 + 15i across c and −9.7 + 7.5i along c. Depending on the polarisation, it reflects 60% across c and 71% along c, a contrast of 11 points.", "The absorption of a small sphere of it in water has no strong, clear peak between 0.5 and 5 eV, but rises to 69 μm² per μm³ by 5 eV. The sphere's plasmon needs ε₁ near −3.5 and a small ε₂.", "From 3.05 eV to 3.93 eV, ε₁ is negative for one polarisation and positive for another, and that is the widest of several such stretches. But to count as hyperbolic it has to be larger in size than ε₂ in both, and no such range is 0.05 eV wide. Within that stretch it comes nearest at 3.16 eV, where ε is −1.1 + 6.7i across c and 0.72 + 4.5i along c."]}, "run_times": {"this_property": ["r²SCAN single point with independent-particle optics (10 atoms, 256 k-points, 128-point k-mesh for the optics, 174 bands, k·p interpolation between the k-points): 2.0 min on 4 vCPUs (AMD EPYC)."]}}